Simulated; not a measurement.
{"formula": "HAsTeO5", "space_group": "P2_1/c", "property": "refractive index and optical absorption", "method": {"name": "r²SCAN+rVV10 by independent particles, moved to HSE06's gap, without excitons, local fields, phonons or spin–orbit coupling", "program": "dft", "known_error": "In our tests on 54 crystals with direct gaps over 1.2 eV, it missed the refractive index measured below the gap by 3% on average, while Abbe numbers were about a quarter too high, and absorption near the edge was often only half the measured."}, "notes": ["Local fields would lower the index and the absorption most for light polarised perpendicular to its chains. If p, d or f levels of Te form a band edge, spin–orbit coupling mixes them, which can brighten a weak or forbidden transition, though not one that parity forbids, and can shrink the spread between polarisations.", "Coordinates of k are in the reciprocal axes of the conventional cell.", "The remaining notes are on the crystal's structure and ground state.", "The gap in r²SCAN+rVV10 is typically 20 to 30% too narrow, by our tests."], "structure": {"cell": {"a": 7.259, "b": 5.995, "c": 9.368, "beta": 102.77}, "sites": [["H", "4e", 0.0668, 0.1684, 0.1715], ["As", "4e", 0.1988, 0.132, 0.4137], ["Te", "4e", 0.3776, 0.6246, 0.5895], ["O", "4e", 0.0205, 0.1292, 0.26], ["O", "4e", 0.1747, 0.148, 0.0203], ["O", "4e", 0.1865, 0.6052, 0.0055], ["O", "4e", 0.4058, 0.1451, 0.3553], ["O", "4e", 0.4188, 0.616, 0.3942]], "relaxed_in": "r²SCAN+rVV10", "starting_structure": "a calculated one from the Materials Project"}, "values": {"refractive_index_at_long_wavelengths": 1.94, "electronic_permittivity": 3.77, "refractive_index_at_589_nm": 1.99, "refractive_index_at_589_nm_by_polarisation": {"at 3° from c": 1.89, "nearly perpendicular to the bc plane": 1.99, "along b": 2.08}, "birefringence_at_long_wavelengths": 0.165, "birefringence_at_589_nm": 0.19, "abbe_number": 30, "onset_of_direct_absorption_at_1_per_μm_eV": 4.96, "onset_above_band_gap_eV": 0.33, "onset_of_direct_absorption_at_10_per_μm_eV": 5.23, "direct_absorption_at_589_nm_per_μm": 0, "efficiency_of_an_ideal_solar_cell_0.5_μm_thick_by_direct_absorption_percent": 0.0}, "ground_state": {"method": "r²SCAN+rVV10", "program": "dft", "energy_above_hull_meV_per_atom": 6, "magnetic_order": "none"}, "notes_on_the_results": {"notes": ["Every transition is moved up by 0.91 eV, which makes the least direct gap 4.78 eV, as in HSE06. The band gap in HSE06 is 4.63 eV, and without phonons nothing is absorbed between the two.", "The transition across r²SCAN+rVV10's least direct gap, at a point near k = (0.4, 0, −0.11), is forbidden or nearly so: its Kane energy 2|p|²/m is under 0.01 eV. The first transition at that point whose mean Kane energy is 1 eV or more lies 0.31 eV higher.", "Some polarisation reaches 1 per μm at 4.94 eV, and at 5.18 eV all of them do, a spread of 0.24 eV. The first polarisation lies at 31° from a and the last at 18° from c, 89° apart.", "Up to 12 eV, the mean ε₂, smoothed by 0.1 eV, has peaks of 4.3 at 6.2 eV, 4.4 at 7.4 eV and 3.9 at 11.5 eV.", "The onsets share the error of HSE06's gap. In our tests on crystals other than halides to which it gave 4 to 6 eV, HSE06 missed 14 measured band gaps by 0.4 eV on average, nearly always too narrow, and 28 edges of absorption by as much, either way.", "The remaining notes are on the crystal's structure and ground state.", "The crystal lies 6 meV per atom above another structure of this formula, one from the Materials Project in space group P2_1/c too, whose strongest bonds, judged by their lengths, form layers."]}, "run_times": {"this_property": ["HSE06 single point with band energies (32 atoms, 18 k-points, bands at 8 k-points): 33 s on 16 vCPUs (AMD EPYC).", "r²SCAN+rVV10 single point with independent-particle optics (32 atoms, 48 k-points, 213 bands, k·p interpolation between the k-points): 40 s on 16 vCPUs (AMD EPYC).", "r²SCAN+rVV10 single point with independent-particle optics (32 atoms, 48 k-points, 1 k-point for the optics, 53 empty bands): 13 s on 16 vCPUs (AMD EPYC).", "Together these used 23 vCPU-minutes."]}}